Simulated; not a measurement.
{"formula": "C12H30Cl3CoN6", "space_group": "R-3", "property": "band gap", "method": {"name": "HSE06, without phonons or spin–orbit coupling, but for the values that name the coupling", "program": "dft", "known_error": ""}, "notes": ["If this gap lies between the filled and the empty d levels of Co, HSE06 may overstate it, since in pyrite it sets such levels over 1 eV farther apart than GW does (Zhang and Jiang, 2021, Front. Chem. 9, 747972).", "Coordinates of k are in the reciprocal axes of the conventional cell."], "caution": "The crystal's structure or ground state is in some doubt; see the notes after the results.", "structure": {"cell": {"a": 9.018, "c": 18.615}, "sites": [["N", "18f", 0.1004, 0.2184, 0.9455], ["H", "18f", 0.0171, 0.7544, 0.2568], ["H", "18f", -0.0069, 0.2783, 0.6131], ["H", "18f", 0.0263, 0.8304, 0.691], ["H", "18f", 0.0135, 0.4504, 0.7581], ["H", "18f", 0.0583, 0.1907, 0.8934], ["Co", "3a", 0, 0, 0], ["C", "18f", -0.0081, 0.3792, 0.6451], ["C", "18f", 0.0027, 0.7117, 0.9449], ["Cl", "3b", 0, 0, 0.5], ["Cl", "6c", 0, 0, 0.1961]], "relaxed_in": "r²SCAN+rVV10", "starting_structure": "a measured one from the Crystallography Open Database"}, "values": {"band_gap_eV": 3.83, "gap_type": "direct", "valence_top_at": "zone-boundary point k = (0, 0.5, 1)", "conduction_bottom_at": "zone-boundary point k = (0, 0.5, 1)", "least_direct_gap_eV": 3.83, "band_gap_with_spin_orbit_eV": 3.8}, "ground_state": {"method": "r²SCAN+rVV10", "program": "dft", "energy_above_hull_meV_per_atom": 122, "band_gap_eV": 2.62, "magnetic_order": "none"}, "notes_on_the_results": {"notes": ["The gap with spin–orbit coupling is HSE06's, less the 0.03 eV that the coupling takes from the gap in r²SCAN on this structure.", "The remaining notes are on the crystal's structure and ground state.", "The crystal's relaxation moved far from the starting structure.", "Its volume ends 6% larger and its cell's c ends 11% longer than in the measured structure from which it began, which is beyond the usual error."]}, "run_times": {"this_property": ["HSE06 single point with band energies (52 atoms, 3×3×3 k-mesh, bands at 4 k-points): 43 s on 16 vCPUs (AMD EPYC).", "r²SCAN single point (52 atoms, 3×3×3 k-mesh): 9 s on 4 vCPUs (AMD EPYC).", "r²SCAN single point (52 atoms, 80 k-points): 8 s on 16 vCPUs (AMD EPYC).", "r²SCAN single point with band energies, 2 runs (52 atoms, 3×3×3 k-mesh): 9 s (bands at 43 k-points) and 10 s (bands at 40 k-points) on 16 vCPUs (AMD EPYC).", "r²SCAN+SOC single point with band energies (52 atoms, 3×3×3 k-mesh, with a search for the band edges over many further k-points): 16 s on 16 vCPUs (AMD EPYC).", "Together these used 24 vCPU-minutes.", "Of these, the runs added for a study of the band edges with spin–orbit coupling (methods run: r²SCAN, r²SCAN+SOC) used 12 vCPU-minutes.", "A calculation may also rest on runs that weren't added for it."]}}